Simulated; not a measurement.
{"formula": "GaAl3N4", "space_group": "Pm", "property": "Seebeck coefficient against doping and temperature", "of": {"carriers": "holes"}, "method": {"name": "Boltzmann equation at a constant relaxation time, on HSE06's bands with spin–orbit coupling, as our own script fitted them to its levels and r²SCAN's", "program": "The DFT code and BoltzTraP2 26.3.1"}, "notes": ["BoltzTraP2 interpolated the bands from 280 k-points that symmetry leaves distinct, and misses further points near the edges by about 1 meV.", "Each mass is that of one parabolic band with as many holes and the same conductivity or Seebeck coefficient.", "The values without an axis are for grains of all orientations side by side. In so low a symmetry the axes are the conductivity's principal ones, which are found anew at each doping and temperature.", "While one sign of carrier conducts, the coefficient depends on how the relaxation time changes with energy, and not on its length. The second set of values has scattering in proportion to the density of states, which in doped crystals missed measurements by more, nearly always falling short, and sometimes had the wrong sign.", "Doping only moves the Fermi level in the static crystal's bands, which is crude at 10²¹ per cm³. Phonon drag and polarons are left out, and whether the crystal can be so doped or so heated isn't calculated.", "The remaining notes are on the crystal's structure and ground state.", "The gap in r²SCAN is typically 20 to 30% too narrow, by our tests."], "caution": "Some of these results are doubtful; see the notes after them.", "values": {"net_doping_per_cm3": [1e+18, 1e+19, 1e+20, 1e+21], "seebeck_coefficient_microvolt_per_K": {"300 K": [633, 435, 245, 100], "600 K": [742, 544, 348, 171], "900 K": [800, 602, 405, 216]}, "seebeck_coefficient_with_scattering_by_density_of_states_microvolt_per_K": {"300 K": [558, 362, 179, 57], "600 K": [670, 472, 279, 118], "900 K": [736, 538, 342, 164]}, "seebeck_coefficient_by_axis_microvolt_per_K": {"best conducting": {"300 K": [632, 434, 241, 93], "600 K": [732, 534, 338, 161], "900 K": [790, 592, 395, 207]}, "second": {"300 K": [622, 425, 236, 100], "600 K": [738, 541, 346, 172], "900 K": [802, 604, 406, 219]}, "third": {"300 K": [658, 460, 269, 114], "600 K": [763, 565, 368, 183], "900 K": [814, 616, 418, 225]}}, "conductivity_over_relaxation_time_1e18_per_ohm_m_s": {"300 K": [0.016, 0.16, 1.6, 14], "600 K": [0.015, 0.15, 1.5, 14], "900 K": [0.014, 0.14, 1.4, 14]}, "conductivity_over_relaxation_time_by_axis_1e18_per_ohm_m_s": {"best conducting": {"300 K": [0.02, 0.2, 2.0, 17], "600 K": [0.018, 0.18, 1.8, 17], "900 K": [0.017, 0.17, 1.6, 16]}, "second": {"300 K": [0.019, 0.18, 1.8, 15], "600 K": [0.016, 0.16, 1.6, 15], "900 K": [0.016, 0.16, 1.6, 15]}, "third": {"300 K": [0.009, 0.09, 0.92, 11], "600 K": [0.01, 0.1, 1.0, 11], "900 K": [0.011, 0.11, 1.1, 11]}}, "fermi_level_below_the_valence_band_top_eV": {"300 K": [-0.12, -0.06, 0.01, 0.11], "600 K": [-0.3, -0.18, -0.06, 0.09], "900 K": [-0.51, -0.33, -0.15, 0.05]}, "conductivity_mass_in_electron_masses": {"300 K": [1.8, 1.8, 1.8, 2.0], "600 K": [1.9, 1.9, 1.9, 2.0], "900 K": [2.0, 2.0, 2.0, 2.0]}, "seebeck_mass_in_electron_masses": {"300 K": [2.9, 3.0, 3.0, 3.6], "600 K": [3.4, 3.4, 3.5, 3.7], "900 K": [3.6, 3.6, 3.6, 3.7]}, "highest_power_factor_over_relaxation_time_1e10_W_per_m_K2_s": {"300 K": 15, "600 K": 42, "900 K": 65}, "doping_at_that_power_factor_per_cm3": {"300 K": 1e+21, "600 K": 1e+21, "900 K": 1e+21}, "seebeck_coefficient_at_that_power_factor_microvolt_per_K": {"300 K": 100, "600 K": 171, "900 K": 216}, "gap_of_these_bands_eV": 4.92}, "structure": {"cell": {"a": 5.038, "b": 3.125, "c": 5.411, "beta": 90.04}, "sites": [["Ga", "1a", 0, 0, 0], ["Al", "1a", 0.4985, 0, 0.3346], ["Al", "1b", 0.4988, 0.5, 0.8313], ["Al", "1b", 0.9992, 0.5, 0.4989], ["N", "1a", 0.3888, 0, 0.9999], ["N", "1a", 0.8761, 0, 0.3403], ["N", "1b", 0.3768, 0.5, 0.4991], ["N", "1b", 0.8741, 0.5, 0.8255]], "relaxed_in": "r²SCAN", "starting_structure": "a calculated one from the Materials Project"}, "ground_state": {"method": "r²SCAN", "program": "dft", "energy_above_hull_meV_per_atom": 4, "magnetic_order": "none"}, "notes_on_the_results": {"notes": ["The bands are r²SCAN's, corrected by a fit to HSE06's own levels at 73 k-points. Near the edges the fit misses a point that is left out of it by about 1 meV, on average.", "The bands have a gap of 4.92 eV, against a gap of 4.14 eV in r²SCAN with spin–orbit coupling.", "Within 0.3 eV of their top, the valence bands have maxima at Γ (one valley), at Γ (one valley, 0.02 eV lower) and at Γ (one valley, 0.10 eV lower).", "The highest power factor is sought among the dopings of 10¹⁷ to 10²¹ per cm³ that give the coefficient the carriers' own sign, and leave the Fermi level within 0.5 eV of the gap. At 300, 600 and 900 K it is still rising at one of those limits."], "on_the_method": {"known_error": "In our only tests with gaps over 1 eV in r²SCAN, on three oxides and TiCoSb, whose gaps reach 2.2 eV, it fell short of all 14 measured coefficients, typically by a third."}}, "run_times": {"this_property": ["r²SCAN+SOC single point with band energies, 4 runs (8 atoms, 108 k-points): from 6 s (bands at 25 k-points) to 15 s (bands at 128 k-points) on 16 vCPUs (AMD EPYC), summing to 39 s.", "Gaussian-process model of a hybrid's correction to the bands, 3 runs: 2 to 3 s each on 4 vCPUs (AMD EPYC), summing to 8 s.", "HSE06+SOC single point with band energies, 2 runs (8 atoms, 72 k-points, light settings): 42 s (bands at 20 k-points) and 49 s (bands at 28 k-points) on 16 vCPUs (AMD EPYC).", "BoltzTraP2, band interpolation and Boltzmann transport (8 atoms, 14 bands, 280 irreducible k-points): 14 s on 4 vCPUs (AMD EPYC).", "BoltzTraP2, band interpolation and search for valleys (8 atoms, 14 bands, 280 irreducible k-points): 6 s on 4 vCPUs (AMD EPYC).", "Together these used 37 vCPU-minutes."]}}